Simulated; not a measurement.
{"formula": "MnMoF6", "space_group": "R-3", "property": "magnetocrystalline anisotropy and orbital moments", "method": {"name": "r²SCAN with spin–orbit coupling, in the projected form, by second variation, and then self-consistently", "program": "dft", "known_error": "Our tests hardly cover such a crystal, and so don't give its error. r²SCAN has no unique form for spins that can tilt. On 60 random magnets with small cells, in the DFT code but with older PAW data and coarser k-meshes, the spin–orbit part in its multicollinear form, which we trust less, differed from the projected form's by a median of 21%, and had the other sign for 6."}, "notes": ["In the calculated order, spins are opposed in all of the Mn–Mo pairs at 3.85 Å and in none of the Mn–Mn pairs at 5.19 Å. The real crystal's pattern can be another.", "With 4d and 5d ions we have set three insulators against measurements, whose sizes are uncertain by a factor of two or three. For SrRu₂O₆ and NaOsO₃ r²SCAN gave the measured easy axis, but a smaller size, by up to about five times, or fifteen with canting left out. For (NH₄)₂ReF₆, with rubidium standing in for its ammonium, it gave about twice the size that a powder's susceptibility suggests, and the other sign.", "The anisotropy is for 0 K, and includes the dipolar energy. We haven't tested the orbital moments against measurements.", "The remaining notes are on the crystal's structure and ground state.", "The gap in r²SCAN+U may be too narrow, but a U on Mo or W can also open a gap in a crystal that is really a metal.", "r²SCAN+U can choose the wrong magnetic order, or give one to a crystal that really has none."], "caution": "Some of these results are doubtful; see the notes after them.", "values": {"anisotropy_constant_MJ_per_m3": -4.52, "anisotropy_energy_meV_per_magnetic_atom": -1.6, "easy_plane_at_right_angles_to": "c", "direction_is_clear_of_the_known_error": null, "field_that_turns_it_out_of_the_plane_T": 37, "spin_magnetisation_T": 0.31, "orbital_moments_μB": {"spins along c": {"Mn": 0.003, "Mo": -0.06}, "spins along a": {"Mn": 0.002, "Mo": -0.129}}}, "structure": {"cell": {"a": 5.188, "c": 14.522}, "sites": [["Mn", "3a", 0, 0, 0], ["Mo", "3b", 0, 0, 0.5], ["F", "18f", 0.0158, 0.3794, 0.2477]], "relaxed_in": "r²SCAN+U (U = 1.7 eV on Mn and 2.7 eV on Mo)", "starting_structure": "a guess, made by putting other elements into another crystal's structure, and relaxing or resizing it with learned potentials"}, "ground_state": {"method": "r²SCAN+U", "program": "dft", "energy_above_hull_meV_per_atom": 0, "magnetic_order": "ferrimagnetic"}, "notes_on_the_results": {"notes": ["These values may be far off, even in sign, since it is an insulator whose Mo has 2 of one spin's d orbitals, and none of the other's, over 80% full.", "Spin–orbit coupling is added to the collinear state by second variation, and then self-consistently. In r²SCAN the spin moments within atomic spheres are Mn 4.23, Mo −1.07 μB. This calculation leaves out the U, so its moments and gap differ from the ground state's. The magnetic atoms are taken to be those of Mn and Mo. Without spin–orbit coupling, and on a rough k-mesh, the gap is about 0.6 eV. With the coupling, the narrowest in the self-consistent runs is 0.54 eV.", "The spins come out lying in the plane at right angles to c. Along c they cost 1.59 meV per magnetic atom more, so K = −4.52 MJ/m³.", "In meV per magnetic atom, the energy along a less that along c is made of −1.59 from spin–orbit coupling in second variation, +0.01 from making it self-consistent and −0.01 from the dipolar fields between the atoms (without a sample's shape). Half the change in each element's spin–orbit energy is Mn +0.01, Mo −1.47, F −0.07. That splits what two elements cause together equally between them, and would add up to the first part if second order were exact.", "Orbital moments are means over a site's atoms, projected on orthogonalised (Löwdin) atomic orbitals, in second variation, and positive where parallel to the atom's spin.", "As a magnet it has no easy axis, and so no magnetic hardness.", "The dipolar part is summed over the spin density of the run without spin–orbit coupling. It leaves out each atom's field on itself, taking an atom to be all the points that lie nearest to it.", "In its projected form, r²SCAN sees the spin density only along the direction that is being tested, so a tilt of the spins away from that direction has no exchange field.", "The finest k-mesh has 1,568 points, with a smearing of 0.05 eV. The directions are compared by their free energies at that smearing. The PAW data and the cutoff, of 627 eV, are the defaults of the DFT code."]}, "run_times": {"this_property": ["r²SCAN single point, 2 runs (8 atoms, spin-polarised): 9 s (98 k-points) and 10 s (196 k-points) on 8 vCPUs (Intel Xeon).", "NumPy and SciPy, dipolar sum over the spin density: 4 s on 8 vCPUs (Intel Xeon).", "r²SCAN single point with force-theorem magnetic anisotropy, continued from the converged state (8 atoms, 196 k-points, 1,568-point k-mesh for the non-self-consistent bands, spin-polarised): 74 s on 8 vCPUs (Intel Xeon).", "r²SCAN+SOC single point, 2 runs (8 atoms, 1,568 k-points, non-collinear): 2.5 to 6.9 min each on 8 vCPUs (Intel Xeon).", "Together these used 88 vCPU-minutes."]}}